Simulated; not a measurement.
{"formula": "BaFe12O19", "space_group": "P6_3/mmc", "property": "the electronic and static permittivities, Born charges and optical vibrations at Γ", "method": {"name": "the dielectric response, starting from the crystal as relaxed in r²SCAN+U (U = 2.5 eV on Fe)", "program": "our DFT code", "run_in": "r²SCAN+U, with HSE06's ε∞", "by_quantity": ["birefringence: HSE06, on the structure from r²SCAN+U, of the electrons alone, at long wavelengths; in size", "electronic permittivity: HSE06, on the structure from r²SCAN+U", "refractive index: HSE06, on the structure from r²SCAN+U, of the electrons alone, at long wavelengths"], "in_general": "Perturbation theory gives the electronic permittivity and, except in most magnets, the Born charges. Where it can't take the ground state's functional, another stands in. Harmonic vibrations give the ions' part. Against measurements, r²SCAN's electronic permittivity was typically 5% off (HSE06's 2%), at worst 31% high or 66% low, and the top frequency 3%. Across 120 crystals, r²SCAN's static permittivity was typically 4% off below 20, and 21% above. Our DFT code gives the electrons' response and force constants. A repeat uses VASP. Our own scripts take slopes where runs give only forces or Berry phases, impose symmetry and sum rules, find the modes, and apply Gonze and Lee's formulas."}, "caution": "Some of these results are doubtful; see the notes after them.", "structure": {"cell": {"a": 5.912, "c": 23.184}, "sites": [["Ba", "2c", "1/3", "2/3", 0.25], ["Fe", "2a", 0, 0, 0], ["Fe", "2b", 0, 0, 0.25], ["Fe", "4f", "1/3", "2/3", 0.5273], ["Fe", "4f", "1/3", "2/3", 0.6904], ["Fe", "12k", 0.1686, 0.3372, 0.1083], ["O", "4e", 0, 0, 0.1514], ["O", "4f", "1/3", "2/3", 0.0548], ["O", "6h", 0.818, 0.636, 0.25], ["O", "12k", 0.1566, 0.3132, 0.5521], ["O", "12k", 0.4977, -0.0046, 0.1494]], "relaxed_in": "r²SCAN+U (U = 2.5 eV on Fe)", "starting_structure": "a measured one from the Crystallography Open Database"}, "values": {"electronic_permittivity": "5.59 (in HSE06, on the structure from r²SCAN+U)", "static_permittivity": null, "refractive_index": "2.365 (in HSE06, on the structure from r²SCAN+U)", "birefringence": "0.137 (in HSE06, on the structure from r²SCAN+U)", "lowest_optical_vibration_at_Γ_in_cm⁻¹": "-24 (in r²SCAN+U)", "highest_vibration_at_Γ_without_the_longitudinal_shift_in_cm⁻¹": "717 (in r²SCAN+U)", "highest_vibration_at_Γ_with_the_longitudinal_shift_in_cm⁻¹": 717}, "notes_on_the_results": {"notes": ["Our DFT code calculated the vibrations at Γ and the Born charges in r²SCAN+U, from the forces and the Berry phases with atoms moved, for the relaxed crystal, in its magnetic order. Perturbation theory here doesn't take that functional with spin, so the electronic permittivity is HSE06's, on the same structure. The field's k-mesh was a little too coarse. So the response is corrected by half of the change that PBEsol+U shows from that mesh to a converged one, since HSE06's electronic permittivity changed by about that share in our tests. Uncorrected, its mean is 5.55. In our tests HSE06's electronic permittivity was 5% below the measured one in MnO, and 7 to 25% below PBEsol+U's in four oxides.", "Electronic permittivity ε∞, with the ions held: 5.81 in the plane of a and b and 5.17 along c, with a mean of 5.59. Well below the gap and above the vibrations, the mean gives a refractive index of 2.365, and the birefringence is 0.137, with the lower index for a field along c.", "Born charges in e, as means over directions, with their range over an element's sites: Ba +2.83, Fe +3.27 to +4.45, O −2.72 to −2.26.", "The static permittivity is too unsure to count as a result. A vibration at Γ is imaginary, at 24i cm⁻¹, so in r²SCAN+U the crystal would distort, unless zero-point motion or heat holds it. The ions' response holds only at a minimum. Moving the atoms along the vibration at 24i cm⁻¹ would lower the space group to P6_3mc. From the electrons and the real vibrations alone, the static permittivity would be 18.6 in the plane of a and b and 17.9 along c, with a mean of 18.3.", "Optical vibrations at Γ, without the longitudinal shift, run from 24i to 717 cm⁻¹, and number 189. The lowest one's kinetic energy is 89% Fe, and the highest one's 99% O. With the field that a long polar wave brings, the polar vibrations reach 707 cm⁻¹ at most, so the highest frequency is still the 717 of one that isn't polar.", "By site, the lowest vibration's kinetic energy is 88% Fe2.", "For comparison, the crystal was relaxed again and calculated wholly in PBEsol, with a U of 3.5 eV on Fe. Its volume there is 1.0% smaller. That gives a mean electronic permittivity of 7.78 and a static one of 37.3, with the lowest vibration at 32 cm⁻¹."], "on_the_method": {"caveats": ["The static permittivity is too unsure to count as a result. A vibration at Γ is imaginary, at 24i cm⁻¹, so in r²SCAN+U the crystal would distort, unless zero-point motion or heat holds it.", "Our DFT code calculated the vibrations at Γ and the Born charges in r²SCAN+U, from the forces and the Berry phases with atoms moved, for the relaxed crystal, in its magnetic order. Perturbation theory here doesn't take that functional with spin, so the electronic permittivity is HSE06's, on the same structure. The field's k-mesh was a little too coarse. So the response is corrected by half of the change that PBEsol+U shows from that mesh to a converged one, since HSE06's electronic permittivity changed by about that share in our tests. Uncorrected, its mean is 5.55. In our tests HSE06's electronic permittivity was 5% below the measured one in MnO, and 7 to 25% below PBEsol+U's in four oxides."]}}, "run_times": {"this_calculation": ["Our DFT code, r²SCAN+U finite-difference Γ-point phonons with their ground state (64 atoms, 50 k-points, spin-polarised): 1.8 h on 16 vCPUs (AMD EPYC).", "Our DFT code, r²SCAN+U single point with Berry-phase polarisation, 29 runs (64 atoms, 50 k-points, spin-polarised): 3.7 to 24 min each on 32 vCPUs, summing to 4.5 h.", "Our DFT code, HSE06 single point (64 atoms, 9 k-points, spin-polarised): 3.2 min on 16 vCPUs (Intel Xeon).", "Our DFT code, HSE06 DFPT permittivity and Born charges with their ground state (64 atoms, 9 k-points, spin-polarised): 40 min on 32 vCPUs (AMD EPYC).", "Our DFT code, PBEsol+U single point (64 atoms, 16 k-points, spin-polarised): 38 s on 4 vCPUs (AMD EPYC).", "Our DFT code, PBEsol+U single point, 2 runs (64 atoms, 98 k-points, spin-polarised): 47 to 53 s each on 16 vCPUs.", "Our DFT code, PBEsol+U single point with band energies, 6 runs (64 atoms, 98 k-points, spin-polarised): from 41 s (bands at 3 k-points) to 90 s (bands at 28 k-points) on 16 vCPUs, summing to 6.4 min.", "Our DFT code, PBEsol+U DFPT permittivity and Born charges with their ground state (64 atoms, 9 k-points, spin-polarised): 9.5 min on 16 vCPUs (AMD EPYC).", "Our DFT code, PBEsol+U DFPT permittivity and Born charges with their ground state (64 atoms, 50 k-points, 72-point k-mesh for the field's response in a reduced basis, spin-polarised): 15 min on 32 vCPUs (AMD EPYC).", "Our DFT code, PBEsol+U relaxation (64 atoms, 16 k-points, spin-polarised, 5 steps): 53 s on 16 vCPUs (AMD EPYC).", "Our DFT code, PBEsol+U DFPT Γ-point phonons, permittivity and Born charges with their ground state (64 atoms, 50 k-points, 72-point k-mesh for the field's response in a reduced basis, spin-polarised): 2.0 h on 32 vCPUs (AMD EPYC).", "Together these used 274 vCPU-hours."]}}